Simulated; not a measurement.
{"formula": "AgNb3VS8", "space_group": "R3m", "property": "orbital make-up of the electronic states", "method": {"name": "r²SCAN+rVV10, with Löwdin's projections of the states", "program": "our DFT code", "known_error": "In our tests on 61 crystals, our DFT code and VASP agreed within 0.05 eV on a centre and 1 point on a share nine times in ten, but another choice of orbitals often changes a share by 10 to 60% of itself, and typically moves a centre by 0.1 eV, or by 0.3 for an early metal's d and 0.7 for a metal's p."}, "notes": ["Our DFT code projects the states on free atoms' orbitals, made orthogonal by Löwdin's method, and our own script averages over energy, so counts and shares are approximate.", "A shell's centre is the mean energy of the middle 80% of its filled states, over all its element's atoms, and its marks are the means around their 10% and 90% points. Its count includes its share of the bonds, so a formally empty shell has one too.", "Energies are from the Fermi level, and states are counted down to −12 eV, or −17 for Nb 4d, V 3d and S 3p. A shell may have gaps between its marks, so its centre is a mean and needn't be a level. Weight in a distant band can pull a mark far out, and the centre too.", "Densities of states are of both spins, and are converged to about 5%, except beside narrow peaks and in dips. Those at the Fermi level are averaged over about 0.1 eV, so beside a steep edge they take in its tail.", "The rest of the states lies in shells that aren't named, such as most elements' outer s, or in no orbital, as between the atoms. Most metals' empty p shells aren't projected on, so their neighbours' counts and shares take in part of that weight.", "The remaining notes are on the crystal's structure and ground state.", "Without a U, r²SCAN+rVV10 can turn an insulating sulfide or selenide with moments into a metal, as r²SCAN did GaV₄S₈ in our tests, though most such metals had no gap in HSE06 either.", "r²SCAN+rVV10 can give a metal moments that are too large, or that the real one lacks, and can choose the wrong order."], "caution": "The crystal's structure or ground state is in some doubt; see the notes after the results.", "values": {"filled_shells": {"Ag 4d": {"electrons_per_atom": 9.8, "centre_eV": -4.52, "lower_mark_eV": -6.0, "upper_mark_eV": -2.9}, "Nb 4d": {"electrons_per_atom": 4.1, "centre_eV": null, "lower_mark_eV": null, "upper_mark_eV": -0.3}, "V 3d": {"electrons_per_atom": 3.7, "centre_eV": -2.63, "lower_mark_eV": -6.4, "upper_mark_eV": -0.9}, "S 3p": {"electrons_per_atom": 4.4, "centre_eV": -3.47, "lower_mark_eV": -5.8, "upper_mark_eV": -1.5}}, "states_at_the_fermi_level_per_eV_per_atom": 0.36, "mean_states_per_eV_per_atom_in_ranges_from_the_fermi_level": {"−1.5 to 0 eV": 0.41, "−0.3 to 0 eV": 0.36, "0 to 0.3 eV": 0.35, "0 to 1.5 eV": 0.28}, "shares_at_the_fermi_level_percent": {"Nb 4d": 67, "S 3p": 20, "V 3d": 7, "the rest": 5}, "states_at_the_fermi_level_per_eV_per_atom_of_its_element": {"Ag 4d": 0.018, "Nb 4d": 1.06, "V 3d": 0.34, "S 3p": 0.12}}, "structure": {"cell": {"a": 3.32, "c": 75.868}, "sites": [["Ag", "3a", 0, 0, 0], ["Nb", "3a", 0, 0, 0.0457], ["Nb", "3a", 0, 0, 0.5357], ["Nb", "3a", 0, 0, 0.6143], ["V", "3a", 0, 0, 0.1227], ["S", "3a", 0, 0, 0.1817], ["S", "3a", 0, 0, 0.223], ["S", "3a", 0, 0, 0.4371], ["S", "3a", 0, 0, 0.4751], ["S", "3a", 0, 0, 0.6913], ["S", "3a", 0, 0, 0.7325], ["S", "3a", 0, 0, 0.9275], ["S", "3a", 0, 0, 0.9683]], "relaxed_in": "r²SCAN+rVV10", "starting_structure": "a calculated one, made by putting other elements into a structure from the Materials Project or the Crystallography Open Database and relaxing it with the learned potential PET-OMat"}, "ground_state": {"method": "r²SCAN+rVV10", "program": "our DFT code", "energy_above_hull_meV_per_atom": 46, "magnetic_order": "ferromagnetic", "kind_of_order_is_decided_in_this_method": false}, "notes_on_the_results": {"notes": ["Part of Nb 4d lies far down, among the s bands, which pull its lower mark down to −9.4 eV, and can pull its centre too, which comes out at −3.20 eV, so neither is given as a value.", "Within 1.5 eV of the Fermi level the density of states, per eV and atom and averaged over about 0.1 eV, is highest (0.60) at −0.40 eV. It stays above half of that from −0.58 to +0.53 eV. Within 1.5 eV of the Fermi level it is lowest (0.18) at +0.80 eV.", "The remaining notes are on the crystal's structure and ground state.", "The crystal's relaxation moved far from the starting structure.", "The magnetic order is undecided, since the lowest states are too close to rank with confidence.", "The Nb and V ions lie on a symmetry axis and, by a rough count from the net moment, may have their d level partly filled. Uniform strains that split it led to no clearly lower state, but no run started from a Jahn–Teller distortion that alternates from ion to ion. So r²SCAN+rVV10 could have missed a gap that needs such a distortion, or an order of the orbitals or charges."]}, "run_times": {"this_property": ["Our DFT code, r²SCAN+rVV10 single point with density of states, 2 runs (13 atoms, 23×23×23 k-mesh for the density of states, spin-polarised): 9.2 min (12×12×12 k-mesh) and 25 min (19×19×19 k-mesh) on 16 vCPUs (AMD EPYC)."]}}